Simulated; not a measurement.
{"property": "migration barrier of a dopant or an impurity", "host": "YF3", "host_structure": "orthorhombic", "guest": "P", "defect": "interstitial P", "charge": -1, "unpaired_electrons": 0, "choice_of_charge": "A rough first look in r²SCAN tried the charges +5, +3, +1 and −1. This one was taken as the lowest of those over part of the gap. It needn't be the stable one at a given Fermi level.", "definition": "The highest point of the lowest path that was found on which the guest can travel without end in at least one direction, counted from the defect's lowest form (a form is a relaxed local minimum), at a fixed charge and spin. As for diffusion in equilibrium, the path needn't pass through that form, though a guest that starts there has to get out of it first. The guest may take a host atom's site while that atom stays beside it (within 3.3 Å for the lowest form, unless the path has a lower one, and about 4.6 Å on the way, or 0.3 Å more in the larger cell). It leaves out the energy to form the defect, and any trapping at others.", "method": "Plane-wave PAW DFT in our DFT code, on the host's r²SCAN lattice, with the supercell fixed and all atoms free. Forms were relaxed from many starts and joined by climbing-image elastic bands, in r²SCAN at 420 eV, in 64 sites with one mean-value k-point. The search then went on from its low forms and hops in 256 sites with the Γ point. In all it took 156 relaxations and 125 bands in r²SCAN. r²SCAN's barrier is from single points on the deciding structures, at 520 eV with one mean-value k-point. HSE06's adds to each of those the change from r²SCAN to HSE06 in the 64-site cell, where both relaxed the forms and the bands. HSE06 had no search of its own. The barrier has no spin polarisation. Single points at 420 eV, with the searches' k-points, then tested the lowest form and the highest saddle against r²SCAN's triplet and, if that lay under 2.5 eV above, against a start with opposite spins. Warnings about magnetism can come from those. A charged cell has a uniform background, and no correction, which would nearly cancel in a barrier. There is no zero-point, thermal, spin–orbit or added dispersion term.", "known_errors": "Against measured barriers of interstitials, r²SCAN missed 13 in covalent semiconductors, mostly silicon, by 0.11 eV on average (at worst 0.75 too low); 5 of H, Li and He in TiO₂, SnO₂ and In₂O₃ by 0.42 eV on average (at worst 1.15 too low); and 10 loosely measured ones, most in nitrides, by 0.43 eV on average (at worst 1.15 too low). HSE06 did about as well. None was of a halogen or in HfO₂, ZrO₂ or Al₂O₃, and a measured barrier can include trapping or be along a harder direction. The search can miss a lower form or path. A second one, with other random starts and twice the effort, moved 3 of 97 barriers by over 0.1 eV. VASP, on the same structures, came within 0.02 eV of 18 r²SCAN barriers of closed-shell defects in hosts with a gap, on average, and 0.11 at worst.", "migration_barrier_eV": {"r2SCAN": 1.11, "HSE06": 1.09}, "r2SCAN_barrier_is_for_travel": "along [0 1 0]", "directions": {"about": "These are r²SCAN's as relaxed, and those by extent count from form A. Directions and planes are in the conventional cell, and stand for their equivalents, which together may span more dimensions than one path does. All but the lowest had a lighter search, and so are upper bounds.", "r2SCAN_barriers_by_extent_of_travel_eV": {"along [0 1 0]": 1.11, "in all three dimensions": 1.19}, "if_it_never_rests_on_a_host_site": {"r2SCAN_barrier_eV": 0.76, "from_a_form_whose_r2SCAN_energy_is_eV": 0.35, "which_is": "P between the sites. Nearest to the guest are 1 F at 1.83 Å and 1 F at 2.22 Å."}}, "path": {"about": "Structures and energies here are r²SCAN's as relaxed, before the final single points, and energies count from form A. A letter stands for all of a form's copies by symmetry, and a hop may be taken either way. Up to five of the lowest forms are listed, with those on the path. Other atoms than those named may lie well off their sites.", "forms": {"A": {"r2SCAN_energy_eV": 0.0, "is": "P on a site of F, with a displaced F atom 1.7 Å from it. Nearest to the guest are 1 F at 1.72 Å."}, "B": {"r2SCAN_energy_eV": 0.35, "is": "P between the sites. Nearest to the guest are 1 F at 1.83 Å and 1 F at 2.22 Å."}, "C": {"r2SCAN_energy_eV": 0.38, "is": "P 0.7 Å from a site of F, with a displaced F atom 1.7 Å from it. Nearest to the guest are 1 F at 1.73 Å."}, "D": {"r2SCAN_energy_eV": 0.5, "is": "P 0.6 Å from a site of F, with a displaced F atom 1.8 Å from it. Nearest to the guest are 1 F at 1.81 Å."}, "E": {"r2SCAN_energy_eV": 0.57, "is": "P 0.4 Å from a site of F, with a displaced F atom 1.8 Å from it. Nearest to the guest are 1 F at 1.76 Å."}}, "hops": [{"hop": 1, "between": ["B", "A"], "largest_moves": "F by 1.9 Å and P by 1.0 Å", "r2SCAN_energies_along_it_eV": [0.35, 0.39, 0.44, 0.36, 0.22, 0.08, 0.0]}, {"hop": 2, "between": ["B", "B"], "largest_moves": "P by 1.6 Å", "r2SCAN_energies_along_it_eV": [0.35, 0.56, 1.11, 0.55, 0.35], "is_the_highest": true}, {"hop": 3, "between": ["B", "B"], "largest_moves": "P by 2.1 Å", "r2SCAN_energies_along_it_eV": [0.35, 0.52, 0.77, 0.86, 0.81, 0.52, 0.35]}], "a_sequence_of_hops_that_repeats": [1, 2, 3, 1], "at_the_highest_saddle": "Nearest to the guest are 1 F at 1.76 Å."}, "r2SCAN_as_relaxed_by_sites_in_the_supercell_eV": {"64": 1.11, "256": 1.11, "64, for the larger cell's form and saddle": 1.11}, "structures": {"about": "The cells are the host's r²SCAN ones. The atoms are those within 4.5 Å of the guest, in Å from it, as r²SCAN relaxed them. The saddle needn't lie beside the lowest form.", "space_group": "Pnma (62)", "conventional_cell_ang": [[6.374, 0.0, 0.0], [0.0, 6.862, 0.0], [0.0, 0.0, 4.377]], "supercell_ang": [[12.748, 0.0, -8.754], [-12.748, 0.0, -8.754], [0.0, 13.723, 8.754]], "lowest_form": ["P 0.00 0.00 0.00", "F 0.06 1.72 -0.10", "Y -0.88 -0.13 2.42", "Y 2.51 -0.13 -0.81", "Y -0.89 -0.13 -2.51", "F -2.28 1.24 -1.06", "F 1.20 1.18 -2.25", "F -1.06 -2.28 1.34", "F 1.16 -1.43 -2.23", "F -2.26 -1.48 -1.05", "F 1.06 1.20 2.47", "F -1.28 2.16 1.71", "F 1.07 -1.45 2.47", "F 2.38 2.00 0.19", "F 2.19 -2.27 0.11", "F -3.09 -0.12 1.57", "F -0.12 -3.50 -0.77", "F 3.41 -0.16 1.39", "Y 0.86 3.24 1.55", "F -0.26 3.74 -1.00", "F -1.02 2.07 -3.13", "Y 0.86 -3.52 1.54", "Y -2.30 3.30 -0.11", "Y -3.99 -0.12 -0.58", "F -1.02 -2.31 -3.14", "Y -2.33 -3.54 -0.11", "F -3.08 -0.13 -3.04", "Y 2.42 -0.13 3.72", "F -2.20 -1.48 3.59", "F -2.19 1.10 3.74", "Y 0.87 3.34 -2.89"], "highest_saddle": ["P 0.00 0.00 0.00", "F -1.58 0.00 0.78", "Y 0.45 0.00 2.49", "Y 0.49 0.00 -2.51", "F 1.98 -1.33 -1.01", "F 1.98 1.33 -1.01", "F 0.76 -2.35 1.63", "F 0.76 2.35 1.63", "F -1.62 1.28 -2.18", "F -1.62 -1.28 -2.18", "Y -2.93 0.00 -0.83", "F 2.70 0.00 1.67", "F -1.43 1.40 2.65", "F -1.43 -1.40 2.65", "F -2.61 2.19 0.16", "F -2.61 -2.19 0.16", "F -0.28 3.42 -0.67", "F -0.28 -3.42 -0.67", "Y 3.65 0.00 -0.47", "F 0.61 2.20 -3.05", "F 0.61 -2.20 -3.05", "Y 1.92 -3.40 -0.02", "Y 1.92 3.40 -0.02", "Y -1.24 3.41 1.61", "Y -1.24 -3.41 1.61", "F 2.67 0.00 -3.03", "F -3.91 0.00 1.42", "F 1.77 -1.29 3.73", "F 1.77 1.29 3.73", "F 3.84 -2.17 0.31", "F 3.84 2.17 0.31", "F -0.61 0.00 -4.45"]}, "warnings_in_any_run_including_those_set_aside": {"cutoff_below_recommended": "The cutoff of 420 eV is below the recommended 500 eV.", "changed_orbitals": "An atom's p, d or f electrons moved to other orbitals or atoms between two SCF runs.", "neb_end_point": "The last end point is at least 0.043 eV higher than another geometry on the same side of the energy maximum, so the barrier from this end point is underestimated.", "lost_moment": "An atom or the cell lost its initial magnetic moment."}, "run_times": ["a first look at one charge, with several r²SCAN relaxations side by side, in our DFT code (65 atoms): 253 s on 16 vCPUs (AMD EPYC).", "a stretch of the search, which is many r²SCAN relaxations and elastic bands, in our DFT code, 3 runs (65 to 257 atoms): 5,406 to 6,469 s each on 16 vCPUs (AMD EPYC).", "r²SCAN single point, in our DFT code, 2 runs (65 atoms): 14 to 20 s each on 16 vCPUs (AMD EPYC).", "r²SCAN single point, at the higher cutoff and on the finer mesh, in our DFT code, 6 runs (257 atoms): 68 to 113 s each on 16 vCPUs (AMD EPYC).", "relaxations in r²SCAN and then in HSE06, in our DFT code (65 atoms): 50 s on 16 vCPUs (AMD EPYC).", "elastic bands in r²SCAN and then in HSE06, with their ends' relaxations, in our DFT code, 5 runs (65 atoms): 196 to 418 s each on 16 vCPUs (AMD EPYC).", "HSE06 single point, in our DFT code (65 atoms): 50 s on 16 vCPUs (AMD EPYC).", "r²SCAN single points that test a closed shell against spin-polarised states, in our DFT code (257 atoms): 314 s on 16 vCPUs (AMD EPYC).", "r²SCAN and HSE06 single points that test a closed shell against spin-polarised states, in our DFT code, 2 runs (65 atoms): 135 to 207 s each on 16 vCPUs (AMD EPYC)."]}